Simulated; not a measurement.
{"formula": "RbKHgO2", "space_group": "I4mm", "property": "effective masses", "method": {"name": "r²SCAN without spin–orbit coupling or phonons, as the bare bands' conductivity masses, averaged over each edge's carriers at 300 K", "program": "The DFT code and BoltzTraP2 26.3.1", "known_error": "We have no test on bands as narrow as its holes', whose masses depend strongly on the functional, and whose real carriers often hop as small polarons, while in our tests the electrons' masses of 12 semiconductors were 8% off HSE06's."}, "notes": ["A carrier's mass is the harmonic mean over directions.", "The distance to the next band is the least at one k-point, among the states within 0.1 eV of the edge.", "Spin–orbit coupling on its heavy atoms can change the masses markedly.", "Coordinates of k are in the reciprocal axes of the conventional cell.", "The remaining notes are on the crystal's structure and ground state.", "The gap in r²SCAN is typically 20 to 30% too narrow, by our tests."], "structure": {"cell": {"a": 4.029, "c": 14.11}, "sites": [["Rb", "2a", 0, 0, 0], ["K", "2a", 0, 0, 0.3371], ["Hg", "2a", 0, 0, 0.6679], ["O", "2a", 0, 0, 0.5285], ["O", "2a", 0, 0, 0.8073]], "relaxed_in": "r²SCAN", "starting_structure": "a calculated one from the Open Quantum Materials Database"}, "values": {"electron_mass_mₑ": 1.1, "electron_masses_by_direction_mₑ": {"in the ab plane": 0.82, "along c": 3.9}, "electron_density_of_states_mass_mₑ": 3.2, "effective_density_of_conduction_states_at_300_K_per_cm3": 1.5e+20, "conduction_bottom_at": "near k = (0.48, 0, 0.06)", "distance_to_the_next_conduction_band_eV": 1.72, "hole_mass_mₑ": 3.8, "hole_masses_by_direction_mₑ": {"in the ab plane": 2.8, "along c": 13}, "hole_density_of_states_mass_mₑ": 7.0, "effective_density_of_valence_states_at_300_K_per_cm3": 4.6e+20, "valence_top_at": "Γ", "distance_to_the_next_valence_band_eV": 0.0}, "ground_state": {"method": "r²SCAN", "program": "dft", "energy_above_hull_meV_per_atom": 10, "magnetic_order": "none"}, "notes_on_the_results": {"notes": ["Two bands meet at the valence top, to within 5 meV."]}, "run_times": {"this_property": ["r²SCAN single point with band energies, 6 runs (5 atoms, 72 k-points): from 4 s (bands at 1 k-point) to 13 s (bands at 320 k-points) on 4 vCPUs (AMD EPYC), summing to 54 s.", "BoltzTraP2, band interpolation and Boltzmann transport (5 atoms, 3 bands, 509 irreducible k-points): 5 s on 4 vCPUs (Intel Xeon).", "Together these used 3.9 vCPU-minutes."]}}